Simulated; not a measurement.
{"formula": "FeC6O2N6H8", "space_group": "C2/m", "property": "magnetic ground state among collinear orders", "method": {"name": "r²SCAN+rVV10", "program": "dft", "known_error": "On insulators without a U in our tests, it told rightly whether a magnet has a net moment or is an antiferromagnet in 124 of 135, missed measured ordered moments by 0.4 μB on average, and gave an order to 9 of 22 that really have none. Its competing phases and elements may have used one too. Put on one zero, their energies agreed within 0.13 meV per atom in nine of ten, but about one magnetic run in fifty ended in another state."}, "notes": ["The moments are spins alone, and a site's is that within a sphere whose radius is about 0.4 of its atom's shortest bond.", "Without a U, the gap in r²SCAN+rVV10 of a compound with moments on an open d shell can be several times too narrow."], "caution": "Some of these results are doubtful; see the notes after them.", "values": {"magnetic_order": "antiferromagnetic", "kind_of_order_is_decided_in_this_method": true, "net_moment_μB_per_formula_unit": 0.0, "site_moments_μB": {"Fe": [3.47, -3.47]}, "list_of_orders": [{"order": "the ground state's order (spins opposed in all of the Fe–Fe pairs at 6.35 Å and half at 7.01 Å)", "energy_meV_per_magnetic_atom": -1.4}, {"order": "spins opposed in none of the Fe–Fe pairs at 6.35 Å and half at 7.01 Å", "energy_meV_per_magnetic_atom": -1.4}, {"order": "parallel spins", "energy_meV_per_magnetic_atom": 0}, {"order": "spins opposed in all of the Fe–Fe pairs at 6.35 Å and all at 7.01 Å", "energy_meV_per_magnetic_atom": 0.0}]}, "structure": {"cell": {"a": 11.922, "b": 7.385, "c": 6.346, "beta": 120}, "sites": [["Fe", "2a", 0, 0, 0], ["C", "4i", 0.2325, 0, 0.8823], ["C", "8j", 0.0831, 0.3473, 0.353], ["O", "4i", 0.1869, 0, 0.0523], ["N", "4i", 0.3758, 0, 0.5308], ["N", "8j", 0.0518, 0.2045, 0.264], ["H", "4i", 0.148, 0, 0.7003], ["H", "4i", 0.259, 0, 0.2216], ["H", "8j", 0.2097, 0.3786, 0.0936]], "relaxed_in": "r²SCAN+rVV10", "starting_structure": "a measured one from the Crystallography Open Database"}, "ground_state": {"method": "r²SCAN+rVV10", "program": "dft", "energy_above_hull_meV_per_atom": 306}, "notes_on_the_results": {"notes": ["By their coarse meshes of k-points, the list's energies can be several meV off.", "Spins are opposed in all of the Fe–Fe pairs at 6.35 Å and in half at 7.01 Å. The spins form alternating (1 1 −1) layers, 4.8 Å apart. With its spins parallel, the net moment is 4.00 μB per formula unit, which counts the spin outside the spheres too.", "This is the lowest state found from seven collinear starts. The list's distances and energies, per Fe, are from rougher runs with fewer k-points, on the structure relaxed from parallel spins. With the full k-points, and relaxed only where that promised a gain, this state lies 1.4 meV per Fe below parallel spins. Relaxing this order promised next to no gain, so its structure is the one to which the parallel start relaxed. The list leaves out further states, from +0.4 up."]}}